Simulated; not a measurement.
{"formula": "Ni5GeB", "space_group": "P4/mmm", "property": "plasma frequency and Fermi velocity", "method": {"name": "r²SCAN", "program": "The DFT code and BoltzTraP2 26.3.1", "known_error": "In our tests on 28 metals, its plasma frequencies missed the measured ones by 13% in the median and were mostly too high, most of all in the magnets Fe and FeSn, at 1.7 and 2.6 times the measured."}, "notes": ["BoltzTraP2 interpolated the bands from 654 irreducible k-points. The sums over the Fermi surface are at 300 K, without spin–orbit coupling. The plasma frequency is Drude's, unscreened. All electrons are taken to have one mean free path λ, which isn't calculated. Correlations that make electrons heavier are left out.", "These are the figures of the magnetic order that is given, and can change much with that order."], "caution": "The crystal's structure or ground state is in some doubt; see the notes after the results.", "values": {"plasma_frequency_eV": 3.68, "rms_fermi_velocity_1e5_m_per_s": 2.71, "resistivity_times_mean_free_path_1e-16_ohm_m2": 11.2, "lowest_plasma_frequency_eV": 3.53, "highest_plasma_frequency_eV": 3.96, "resistivity_times_mean_free_path_along_best_axis_1e-16_ohm_m2": 10.0, "resistivity_times_mean_free_path_along_worst_axis_1e-16_ohm_m2": 11.9, "spin_polarisation_of_current_percent": -12}, "structure": {"cell": {"a": 3.461, "c": 6.01}, "sites": [["Ni", "1a", 0, 0, 0], ["Ni", "4i", 0, 0.5, 0.3023], ["Ge", "1c", 0.5, 0.5, 0], ["B", "1b", 0, 0, 0.5]], "relaxed_in": "r²SCAN", "starting_structure": "a calculated one from the Alexandria database"}, "ground_state": {"method": "r²SCAN", "program": "dft", "energy_above_hull_meV_per_atom": 41, "magnetic_order": "ferromagnetic", "kind_of_order_is_decided_in_this_method": false}, "notes_on_the_results": {"notes": ["The plasma frequency is 3.53 eV in the ab plane and 3.96 along c, with a root mean square of 3.68.", "The resistivity times λ is 11.9 × 10⁻¹⁶ Ω m² in the ab plane and 10.0 along c, with a harmonic mean of 11.2.", "The mean plasma frequency is 2.44 eV for the majority spin and 2.75 eV for the minority spin, which add in squares. In these sums the two spins have 0.20 and 0.53 states per eV and atom, with root-mean-square velocities of 3.47 and 2.36 × 10⁵ m/s. With one relaxation time, the current's spin polarisation is 12%, in favour of the minority spin.", "The remaining notes are on the crystal's structure and ground state.", "The magnetic order is undecided, since the lowest states are too close to rank with confidence. DFT often gives a metal weak moments that the real one lacks, so this one's may not be real."]}, "run_times": {"this_property": ["r²SCAN single point with band energies, 5 runs (7 atoms, 1,210 k-points, spin-polarised): from 10 s (bands at 105 k-points) to 17 s (bands at 320 k-points) on 16 vCPUs (AMD EPYC), summing to 70 s.", "BoltzTraP2, band interpolation and Boltzmann transport, 3 runs (7 atoms, 15 bands): from 6 s (105 irreducible k-points) to 9 s (654 irreducible k-points) on 4 vCPUs (AMD EPYC), summing to 23 s.", "Together these used 20 vCPU-minutes."]}}